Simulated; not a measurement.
{"formula": "Ba3MgRh2O9", "space_group": "P-3m1", "property": "band gap", "method": {"name": "HSE06, without phonons or spin–orbit coupling", "program": "dft", "known_error": "In our tests HSE06 left no gap in two magnets that are measured to have one of about 1 eV or more."}, "notes": ["The calculation keeps the crystal's symmetry, so it could miss a gap that needs orbitals or charges to order, or atoms to pair.", "Spin–orbit coupling, which is left out, can open a gap in a partly filled 4d or 5d shell.", "The remaining notes are on the crystal's structure and ground state.", "Without a U, r²SCAN can turn an insulating oxide or halide with moments into a metal.", "r²SCAN can give a metal moments that are too large, or that the real one lacks, and can choose the wrong order."], "caution": "The crystal's structure or ground state is in some doubt; see the notes after the results.", "structure": {"cell": {"a": 5.686, "c": 6.979}, "sites": [["Ba", "1a", 0, 0, 0], ["Ba", "2d", "1/3", "2/3", 0.3353], ["Mg", "1b", 0, 0, 0.5], ["Rh", "2d", "1/3", "2/3", 0.8313], ["O", "3e", 0.5, 0, 0], ["O", "6i", 0.1727, 0.8273, 0.6744]], "relaxed_in": "r²SCAN", "starting_structure": "a calculated one from the Alexandria database"}, "values": {"band_gap_eV": 0.0}, "ground_state": {"method": "r²SCAN", "program": "dft", "energy_above_hull_meV_per_atom": 30, "band_gap_eV": 0.0, "magnetic_order": "antiferromagnetic", "kind_of_order_is_decided_in_this_method": false}, "notes_on_the_results": {"notes": ["The remaining notes are on the crystal's structure and ground state.", "The crystal lies 30 meV per atom above another structure of this formula, one built by analogy with a form of Ba₃MgRu₂O₉, in space group P6_3/mmc.", "The magnetic order is undecided, since the lowest states are too close to rank with confidence.", "The Rh ions lie on a symmetry axis and, by a rough count from the net moment, may have their d level partly filled, and no run started from a Jahn–Teller distortion that alternates from ion to ion. So r²SCAN could have missed a gap that needs such a distortion, or an order of the orbitals or charges.", "The ground state leaves out spin–orbit coupling, which is strong on Rh, and can change or remove the moments, and with them the order and any gap."]}, "run_times": {"this_property": ["HSE06 single point with band energies, 2 runs (30 atoms, 50 k-points, bands at 6 k-points, spin-polarised): 3.5 to 3.6 min each on 32 vCPUs (Intel Xeon).", "PBEsol+U single point, 4 runs (30 atoms, 9 k-points, spin-polarised): 11 to 35 s each on 4 vCPUs (Intel Xeon), summing to 81 s.", "PBEsol+U search for the lowest filling of the orbitals (30 atoms, 9 k-points, spin-polarised, light settings): 7.7 min on 4 vCPUs (Intel Xeon).", "Together these used 4.4 vCPU-hours."]}}